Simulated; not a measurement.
{"formula": "Bi2CdTcO6", "space_group": "R3", "property": "band gap", "method": {"name": "HSE06, without phonons or spin–orbit coupling", "program": "dft", "known_error": "In our one test on a magnet of a 4d or 5d metal HSE06's gap was about 2 eV wider than the measured one, and in 44 magnetic insulators of 3d metals it missed by 0.7 eV on average."}, "notes": ["Whether the gap is direct is judged in the zone of the magnetic cell, which is twice as large as the crystal's primitive cell and folds its bands.", "Excitations within a partly filled d shell can absorb light far below this gap.", "Spin–orbit coupling, which is left out, may change this gap.", "The remaining notes are on the crystal's structure and ground state.", "r²SCAN can choose the wrong magnetic order, or give one to a crystal that really has none."], "structure": {"cell": {"a": 5.817, "c": 14.337}, "sites": [["Bi", "3a", 0, 0, 0], ["Bi", "3a", 0, 0, 0.4938], ["Cd", "3a", 0, 0, 0.2244], ["Tc", "3a", 0, 0, 0.708], ["O", "9b", 0.0776, 0.339, 0.7745], ["O", "9b", 0.0909, 0.7033, 0.2811]], "relaxed_in": "r²SCAN", "starting_structure": "a calculated one from the Alexandria database"}, "values": {"band_gap_eV": 2.54, "gap_type": "indirect", "least_direct_gap_eV": 2.59, "band_gap_with_spin_orbit_eV": null}, "ground_state": {"method": "r²SCAN", "program": "dft", "energy_above_hull_meV_per_atom": 40, "band_gap_eV": 1.54, "band_gap_with_spin_orbit_eV": 1.29, "magnetic_order": "antiferromagnetic"}, "notes_on_the_results": {"notes": ["HSE06 with spin–orbit coupling isn't set up here for magnets. The change that the coupling makes in r²SCAN would leave a gap of 2.30 eV, but what it does to this partly filled shell there needn't hold in HSE06."]}, "run_times": {"this_property": ["HSE06 single point with band energies (20 atoms, 24 k-points, bands at 5 k-points, spin-polarised): 2.5 min on 16 vCPUs (Intel Xeon)."]}}